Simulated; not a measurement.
{"formula": "CrP", "space_group": "Pnma", "property": "electron–phonon coupling and superconductivity", "method": {"name": "An attempt at harmonic phonons and their coupling to the electrons by linear response in r²SCAN, without spin–orbit coupling, and then at the isotropic Eliashberg equations, with an assumed μ* of 0.13, the conventional value (arXiv:cond-mat/9604124), which we take at the phonons' root mean square energy", "program": "dft", "known_error": "In our tests on 39 superconductors it gave 0.3 to 5.5 times the measured transition temperature, and typically 1.3 times, on 20 its λ was typically 1.5 times the value inferred from experiment, and a few metals that hardly superconduct, or don't, got transitions of up to 12 K."}, "notes": ["The DFT code relaxed the crystal again in r²SCAN, where its volume is 14.0% smaller, its cell's proportions change by 13% and its atoms move by up to 0.11 Å. Linear response gave its harmonic phonons and their coupling to the electrons, on a mesh that stands for a supercell 12 Å wide. The electrons' smearing of 0.4 eV, with which the phonons were calculated, can hide a weak charge-density wave. For the sums over the Fermi surface, the phonons and their coupling were interpolated onto a much denser mesh.", "The remaining notes are on the crystal's structure and ground state.", "A non-collinear magnetic order, of which none was calculated, may be lower.", "r²SCAN can give a metal moments that are too large, or that the real one lacks, and can choose the wrong order."], "caution": "Some of these results are doubtful; see the notes after them.", "values": {"electron_phonon_coupling_lambda": null, "superconducting_temperature_K": null}, "structure": {"cell": {"a": 5.367, "b": 3.481, "c": 5.962}, "sites": [["Cr", "4c", 0.0124, 0.25, 0.2078], ["P", "4c", 0.1995, 0.25, 0.5785]], "relaxed_in": "r²SCAN", "starting_structure": "a calculated one from the Materials Project"}, "ground_state": {"method": "r²SCAN", "program": "dft", "energy_above_hull_meV_per_atom": 0, "magnetic_order": "antiferromagnetic"}, "notes_on_the_results": {"notes": ["No value is given. The ground state has moments, which a run in PBEsol didn't keep, and this calculation is of the crystal without them.", "r²SCAN relaxes it to a rather different crystal. The run for the linear response has 3.1 times as many states at the Fermi level as the ground state's, so its coupling could be that of another state. Relaxed again, its volume is 14.0% smaller, its cell's proportions change by 13% and its atoms move by up to 0.11 Å. The run's numbers follow all the same. They may be far off.", "Coupling: λ = 0.29, with 0.65 states per eV per atom at r²SCAN's Fermi level. The phonons that couple have a logarithmic mean of 30.5 meV and a root mean square of 33.6 meV, so λ⟨ω²⟩ = 333 meV². That product goes inversely as the mass of the atoms that move, so it weighs light atoms most, and compares the strength of scattering only between crystals of like masses. The highest phonon is 55.1 meV.", "Phonons under 31.0 meV give half of λ. By wavevector, the 42% of the zone that couples most strongly gives half. The three lowest of the 24 branches give 21%. By the atoms that move, Cr gives 0.18 and P gives 0.12.", "Transition: the isotropic Eliashberg equations give none down to 0.1 K with an assumed repulsion of μ* = 0.13, and 0.13 K with 0.10.", "The coupling makes the electrons 1 + λ = 1.29 times as heavy, and with that their heat capacity over the temperature is γ = 3.95 mJ/(mol K²) per formula unit. The bands alone give a plasma energy of E = 2.7 eV and a Fermi speed of v = 0.22 × 10⁶ m/s, in the mean over directions. With no isotropic transition, no gap, penetration depth or coherence length is given.", "With an eighth of the points on the mesh for the Fermi surface, λ comes out within 1%. The full mesh's density of states is within 3% of the converged one. The phonons' own mesh wasn't refined. At q = (0, 0, 0.5), q = (0, 0.5, 0.5), q = (0.5, 0, 0.5) and q = (0.5, 0.5, 0.5) in the reciprocal axes of the cell that is given, where a distortion would double the primitive cell, the phonons are merely interpolated, so an instability there could be missed.", "The remaining notes are on the crystal's structure and ground state.", "Learned potentials relaxed some other structures of this formula and put them higher, and DFT didn't calculate them, so one may still be lower."]}, "run_times": {"this_property": ["r²SCAN single point, 2 runs (8 atoms): 9 s (90 k-points) and 22 s (924 k-points) on 4 vCPUs (Intel Xeon).", "r²SCAN relaxation, 2 runs (8 atoms): 4 s (400 k-points, 2 steps) and 14 s (350 k-points, 8 steps) on 16 vCPUs (Intel Xeon).", "r²SCAN DFPT electron–phonon coupling with its ground state, Boltzmann resistivity and Eliashberg equations (8 atoms, 432 k-points, 16-point q-mesh, 8,192-point fine k- and q-mesh): 22 min on 60 vCPUs (Intel Xeon).", "Together these used 22 vCPU-hours."]}}